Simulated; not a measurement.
{"formula": "CrGeAsO", "space_group": "Pmc2_1", "property": "magnetic ground state among collinear orders", "method": {"name": "r²SCAN", "program": "dft", "known_error": "On metals of V to Ni other than oxides and halides in our tests, it told rightly whether a magnet has a net moment or is an antiferromagnet in 82 of 96, made strong magnets' net moments 14% too large on average, and gave moments to 13 of 22 that have no magnetic order. Its competing phases and elements may have used one too. Put on one zero, their energies agreed within 0.13 meV per atom in nine of ten, but about one magnetic run in fifty ended in another state."}, "notes": ["The moments are spins alone, and a site's is that within a sphere whose radius is about 0.4 of its atom's shortest bond.", "r²SCAN can give a metal moments that are too large, or that the real one lacks, and can choose the wrong order."], "caution": "Some of these results are doubtful; see the notes after them.", "values": {"magnetic_order": "antiferromagnetic", "kind_of_order_is_decided_in_this_method": true, "net_moment_μB_per_formula_unit": 0.0, "site_moments_μB": {"Cr": [3.47, -3.47], "As": [0.08, -0.08]}, "list_of_orders": [{"order": "the ground state's order (spins opposed in all of the Cr–Cr pairs at 3.44 Å, none at 3.91 Å and none at 4.97 Å)", "energy_meV_per_magnetic_atom": -5.1}, {"order": "parallel spins", "energy_meV_per_magnetic_atom": 0}, {"order": "spins opposed in all of the Cr–Cr pairs at 3.44 Å, all at 3.91 Å and none at 4.97 Å", "energy_meV_per_magnetic_atom": 11.6}, {"order": "spins opposed in half of the Cr–Cr pairs at 3.44 Å, half at 3.91 Å and none at 4.97 Å", "energy_meV_per_magnetic_atom": 12.9}, {"order": "spins opposed in none of the Cr–Cr pairs at 3.44 Å, none at 3.91 Å and all at 4.97 Å", "energy_meV_per_magnetic_atom": 29}]}, "structure": {"cell": {"a": 5, "b": 5.233, "c": 5.09}, "sites": [["Cr", "2a", 0, 0.2872, 0], ["Ge", "2b", 0.5, 0.3013, 0.4148], ["As", "2a", 0, 0.2092, 0.5017], ["O", "2b", 0.5, 0.3627, 0.0495]], "relaxed_in": "r²SCAN", "starting_structure": "a calculated one from the Open Quantum Materials Database"}, "ground_state": {"method": "r²SCAN", "program": "dft", "energy_above_hull_meV_per_atom": 536}, "notes_on_the_results": {"notes": ["By their coarse meshes of k-points, the list's energies can be several meV off.", "The crystal's relaxation moved far from the starting structure.", "Another structure of this formula, one from OQMD in space group P4/nmm, lies 90 meV per atom below the crystal.", "Spins are opposed in all of the Cr–Cr pairs at 3.38 Å and in none at 3.94 Å. The spins form (010) layers 2.2 to 3.0 Å apart, two up and two down. The pairs that O bridges at over 140° are Cr–O–Cr at 5.00 Å (159°), all parallel.", "This is the lowest state found from 18 collinear starts. The list's distances and energies, per Cr, are from rougher runs with fewer k-points, on the structure relaxed from parallel spins. With the two compared states relaxed and with the full k-points, this state lies 12.2 meV per Cr below parallel spins. The list leaves out further states, from +37 up."]}}